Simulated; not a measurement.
{"formula": "Sc2Fe3Ru", "space_group": "P6_3/mmc", "property": "plasma frequency and Fermi velocity", "method": {"name": "r²SCAN", "program": "The DFT code and BoltzTraP2 26.3.1", "known_error": "In our tests on 28 metals, its plasma frequencies missed the measured ones by 13% in the median and were mostly too high, most of all in the magnets Fe and FeSn, at 1.7 and 2.6 times the measured."}, "notes": ["BoltzTraP2 interpolated the bands from 1596 irreducible k-points. The sums over the Fermi surface are at 300 K, without spin–orbit coupling. The plasma frequency is Drude's, unscreened. All electrons are taken to have one mean free path λ, which isn't calculated. Correlations that make electrons heavier are left out.", "These are the figures of the magnetic order that is given, and can change much with that order.", "The remaining notes are on the crystal's structure and ground state.", "r²SCAN puts the magnetic metals Cr, Fe and Co too low in energy beside many of their compounds, so one that has been made can seem unstable, most of all where that element is among its competing phases.", "r²SCAN can give a metal moments that are too large, or that the real one lacks, and can choose the wrong order."], "caution": "The crystal's structure or ground state is in some doubt; see the notes after the results.", "values": {"plasma_frequency_eV": 2.47, "rms_fermi_velocity_1e5_m_per_s": 2.92, "resistivity_times_mean_free_path_1e-16_ohm_m2": 27.7, "lowest_plasma_frequency_eV": 2.45, "highest_plasma_frequency_eV": 2.51, "resistivity_times_mean_free_path_along_best_axis_1e-16_ohm_m2": 26.0, "resistivity_times_mean_free_path_along_worst_axis_1e-16_ohm_m2": 28.6, "spin_polarisation_of_current_percent": 55}, "structure": {"cell": {"a": 4.998, "c": 8.39}, "sites": [["Sc", "4f", "1/3", "2/3", 0.0631], ["Fe", "6h", 0.8304, 0.6608, 0.25], ["Ru", "2a", 0, 0, 0]], "relaxed_in": "r²SCAN", "starting_structure": "a calculated one from the Materials Project"}, "ground_state": {"method": "r²SCAN", "program": "dft", "energy_above_hull_meV_per_atom": 21, "magnetic_order": "ferrimagnetic"}, "notes_on_the_results": {"notes": ["The plasma frequency is 2.45 eV in the ab plane and 2.51 along c, with a root mean square of 2.47.", "The resistivity times λ is 28.6 × 10⁻¹⁶ Ω m² in the ab plane and 26.0 along c, with a harmonic mean of 27.7.", "The mean plasma frequency is 2.18 eV for the majority spin and 1.17 eV for the minority spin, which add in squares. In these sums the two spins have 0.18 and 0.23 states per eV and atom, with root-mean-square velocities of 3.88 and 1.85 × 10⁵ m/s. With one relaxation time, the current's spin polarisation is 55%, in favour of the majority spin.", "The remaining notes are on the crystal's structure and ground state.", "Another structure of this formula, one from Alexandria in space group R-3m, lies 20 meV per atom below the crystal."]}, "run_times": {"this_property": ["r²SCAN single point with band energies, 13 runs (12 atoms, 600 k-points, spin-polarised): from 20 s (bands at 56 k-points) to 70 s (bands at 320 k-points) on 16 vCPUs (AMD EPYC), summing to 7.6 min.", "BoltzTraP2, band interpolation and Boltzmann transport, 5 runs (12 atoms, 15 bands): from 5 s (56 irreducible k-points) to 32 s (1,596 irreducible k-points) on 4 vCPUs (AMD EPYC), summing to 61 s.", "Together these used 2.1 vCPU-hours."]}}